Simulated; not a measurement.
{"formula": "HfO2", "space_group": "P4_2/mnm", "property": "point defect", "of": {"defect": "Hf vacancy"}, "method": {"name": "r²SCAN supercell at one k-point, searched from several starting structures in PBEsol, relaxed in VASP, given its energies by single points in our DFT code, corrected for its size, and set against HSE06's band edges", "program": "VASP 6.6.1 for the supercells' structures, with our DFT code for their energies, our DFT code for the band edges and the permittivity, and pydefect 0.10.1 for the correction", "known_error": "This sort of defect wasn't checked systematically, but donors' levels deeper than 0.1 eV were 0.4 eV from measured ones on average, and anion vacancies' 0.6 eV; formation energies were 0.5 eV off for Schottky and Frenkel pairs, nearly all in halides, and a like calculation of neutral oxygen vacancies was 0.8 eV off. All those tests but the oxygen vacancies' had VASP's energies for the supercells, and not our DFT code's. The cells weren't relaxed again in our DFT code, which would usually change the energies only slightly. A capture's relaxation and emission peak are more sensitive to that."}, "notes": ["Charges from +2 to −4 were calculated, in a supercell of 72 atoms whose images lie 9.7 Å apart. There, at one mean-value k-point, away from Γ, VASP relaxed 55 defect structures with PBEsol, and then, with r²SCAN, the best at each charge that the defect held. A relaxation stops, often at its first step in the second functional, once it is predicted to gain under 4 meV more in the first or 8 meV in the second, and that gain is counted. One that runs out of steps may have up to 50 meV left. The size correction (after Kumagai and Oba) uses a static permittivity of 25 to 29 by axis.", "At a charge of −2 or above, the vacancy's holes can bond the anions around it in many ways. So further starting structures brought those anions together, or moved one towards the empty site. The most promising new structures, if any, were also relaxed in r²SCAN, and count where it finds them clearly lower. A still lower one isn't ruled out.", "The remaining notes are on the crystal's structure and ground state.", "The gap in r²SCAN is typically 20 to 30% too narrow, by our tests."], "caution": "Some of these results are doubtful; see the notes after them.", "structure": {"cell": {"a": 4.838, "c": 3.22}, "sites": [["Hf", "2a", 0, 0, 0], ["O", "4f", 0.3051, 0.3051, 0]], "relaxed_in": "r²SCAN", "starting_structure": "a calculated one from the Materials Project"}, "values": {"host_band_gap_eV": 5.63, "stable_charges": [1, -4], "further_charges_may_be_stable": true, "transition_levels": [{"charges": "+1/-4", "above_valence_band_eV": 1.33, "below_conduction_band_eV": 4.3}], "formation_energy_with_fermi_level_at_valence_band_top_eV": {"+1": 6.52, "0": 7.95, "-1": 9.27, "-2": 11.12, "-4": 13.19}, "formation_energy_with_fermi_level_in_mid_gap_eV": 1.92, "growth_for_these_energies": {"favours_the_defect": "most", "chemical_potentials_from_elements_at_0_K_eV": {"Hf": -9.08}, "in_equilibrium_with": ["O₂ gas at 1000 K and 1 bar"]}, "opposite_growth": {"chemical_potentials_from_elements_at_0_K_eV": {"Hf": -0.08}, "in_equilibrium_with": ["solid Hf₃O (structure by analogy)"], "adds_to_formation_energy_eV": 9.0}, "unpaired_electrons": {"+1": 1, "-4": 0}, "capture_of_a_carrier": {"charge_before": 1, "captures": "electron", "zero_phonon_line_eV": 4.21, "relaxation_energy_eV": 3.8, "mean_phonon_energy_meV": 36, "huang_rhys_factor": 104.3, "classical_barrier_to_nonradiative_capture_eV": 0.01, "emission_peak_if_radiative_eV": null, "emission_width_at_300_K_eV": null}}, "ground_state": {"method": "r²SCAN", "program": "our DFT code", "energy_above_hull_meV_per_atom": 41, "magnetic_order": "none"}, "notes_on_the_results": {"notes": ["Aligned by the mean electrostatic potential, HSE06's valence-band top lies 0.69 eV below r²SCAN's, and its conduction-band bottom 0.47 eV above r²SCAN's, whose gap is 4.47 eV with the supercell's settings. These values leave out spin–orbit coupling, which hardly changes the ground state's gap. Unless it is said below, a deep level stays put while those edges move, so its depth changes by that edge's shift.", "The formation energies and levels are from single points in our DFT code with r²SCAN, at the same k-point, on the structures that VASP relaxed: the perfect cell's and the defect's at charges of +2, +1, 0, −1, −2 and −4, and also as the trapped hole distorts it. The elements' energies are our DFT code's too, as the chemical potentials are. The structures, the spins, the orbitals that decide which states count and the relaxation that follows a capture are VASP's. So are r²SCAN's own gap and band edges above, and the energy by which the perfect crystal traps a carrier, which therefore compares only roughly with the energies here.", "The level (+1/−4) takes more than one electron at once (negative U), and there the charge 0 lies 0.09 eV higher, −1 lies 0.08 eV higher, −2 lies 0.60 eV higher and −3 lies 0.06 eV higher with its hole self-trapped (and its self-interaction taken out).", "At a charge of −4, its 6 nearest O (at first 2.09 Å away) move about 0.2 Å outwards. At a charge of +1, with one unpaired electron and 76% of the atoms' spin on two O, one O atom nearby moves 2.0 Å, into the empty site, and then has 2 O at 1.34 to 1.37 Å.", "At a charge of −2 it or the atoms near it can rearrange, but the best such structure that was found misses being stable by 0.60 eV where it comes nearest: one O atom nearby moves 1.2 Å, and then has 1 O at 1.47 Å.", "At a charge of +1 the defect can capture an electron from the conduction-band bottom, which frees 4.21 eV. The atoms then move, by 4.4 amu^½ Å in mass-weighted distance, and give 3.80 eV to phonons, so the emission peaks at 0.41 eV. Of that relaxation, 0.33 eV is the correction for the cell's size, mostly for the ions' polarisation beyond it. The motion and its forces are only those within the cell. By the forces that set off that motion, the phonons' mean energy is 36 meV, and so the Huang–Rhys factor is 104. That makes the band 0.88 eV wide at half its height in the cold, and 1.12 eV at 300 K. The two states' parabolas cross 0.01 eV up, which is the classical barrier to capture without light. Any error in HSE06's gap passes into these energies. This capture is at the level (+1/0), 1.42 eV above the valence-band top and 4.21 eV below the conduction-band bottom. That isn't among the levels above, since the state at a charge of 0 misses being stable by 0.09 eV where it comes nearest. In that state, with two unpaired electrons and 75% of the atoms' spin on two O, one O atom nearby moves 1.8 Å, and then has 1 O at 1.27 Å. Stiff modes rule the phonons' mean energy, so the Huang–Rhys factor is a lower bound. By these energies so much of what the capture frees goes to phonons that it would hardly give light, so its peak and width are only for information. The electron is taken from its band's edge, though by this method it first traps itself in this crystal, by 0.15 eV, which would lower the zero-phonon line by as much. In our tests in GaN, this method's emission peaks were 0.15 to 0.9 eV too low.", "These further numbers aren't settled. A state at a charge of +2 isn't counted, since this method can't put a further, loosely held hole on the same footing as the trapped first one. If it is counted, then by r²SCAN's own states, at +2, +1, 0, −1, −2 and −4, without the trapped one, (+2/+1) lies 0.03 eV above the valence-band top.", "With the Fermi level at the valence-band top, the formation energy is 11.92 eV at a charge of −3. By these runs that charge is never stable.", "O₂ is taken as no richer than at 1000 K and 1 bar, and all else is at 0 K. With the Fermi level less than 2.34 eV below the conduction-band bottom its energy is below zero, so it would form until it had pushed the Fermi level back.", "The size correction reaches 1.8 eV, so the energy at a charge of −4 is less sure. Each charge's spin was chosen at a k-point that splits degenerate levels, and in PBEsol unless another came close there, so a higher one may be the true one. Only the nearest neighbours are listed, so longer bonds may be left out. HSE06 often makes so wide a gap too narrow, by a few tenths of an eV or, in the widest, by over 2 eV, so levels may lie further from one edge or both than is given, and one just inside the true gap may be missed. The edges' error also passes into the formation energies of charged states, and of those with a shallow or localised carrier.", "The remaining notes are on the crystal's structure and ground state.", "The crystal lies 41 meV per atom above another structure of this formula, a measured one (COD 1528988) in space group P2_1/c."]}, "run_times": {"this_property": ["Our DFT code, r²SCAN single point (6 atoms, 175 k-points): 6 s on 4 vCPUs (Intel Xeon).", "Our DFT code, HSE06 single point with band energies (6 atoms, 64 k-points, bands at 1 k-point): 12 s on 16 vCPUs (Intel Xeon).", "Our DFT code, r²SCAN single point with band energies (6 atoms, 250 k-points, bands at 4 k-points): 4 s on 4 vCPUs (Intel Xeon).", "Our DFT code, r²SCAN DFPT Γ-point phonons, permittivity and Born charges with their ground state (6 atoms, 175 k-points, further k-points of its own for the field's response): 26 s on 4 vCPUs (Intel Xeon).", "pydefect, finite-size charge corrections, 55 runs: 2 to 5 s each on 4 vCPUs, summing to 2.0 min.", "Our DFT code, r²SCAN single point, 8 runs (1 k-point): from 20 s (72 atoms) to 49 s (71 atoms, spin-polarised, charged cell) on 4 vCPUs (Intel Xeon), summing to 4.4 min.", "Our DFT code, r²SCAN single point with band energies (6 atoms, 250 k-points, bands at 22 k-points): 21 s on 4 vCPUs (Intel Xeon).", "Its runs, timed or not, include those on the perfect crystal, and any on an element, but not those behind its hull of competing phases."]}}